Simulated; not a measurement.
{"formula": "CuMo3S4", "space_group": "P-1", "property": "surface energy and work function", "of": {"face": "(1 0 0)", "termination": "S, with Cu at 0.12 Å beneath it as cut"}, "method": {"name": "r²SCAN on a slab", "program": "dft", "known_error": "In our r²SCAN tests, work functions were 0.2 eV too low on average and up to 0.7 (37 faces of 16 crystals), and five elements' mean surface energies within 21% of measurement; compounds' are untested."}, "notes": ["The surface stress is rough: in our test on one face of a metal, it went from 0.8 to 1.9 N/m with the mesh and the thickness.", "The cut breaks 4.7 Cu–S (2.43 Å), 4.7 Mo–S (2.48 Å), 2.3 Cu–Cu (2.59 Å) and 2.3 Mo–Mo (3.34 Å) bonds per nm², for the two new faces together.", "The slab is bare and stoichiometric. A learned potential (PET-OMat) chose its cut and starting positions, from which r²SCAN relaxed it. A reconstruction may have been missed, and no other thickness was tried."], "structure": {"cell": {"a": 6.455, "b": 6.578, "c": 6.556, "alpha": 97.43, "beta": 96.84, "gamma": 92.54}, "sites": [["Cu", "2i", 0.1586, 0.4062, 0.4399], ["Mo", "2i", 0.2253, 0.0444, 0.9069], ["Mo", "2i", 0.4071, 0.7232, 0.035], ["Mo", "2i", 0.4569, 0.0995, 0.2794], ["S", "2i", 0.1395, 0.885, 0.2141], ["S", "2i", 0.2034, 0.698, 0.6906], ["S", "2i", 0.2716, 0.3779, 0.1192], ["S", "2i", 0.3703, 0.2155, 0.6397]], "relaxed_in": "r²SCAN", "starting_structure": "a calculated one from the Materials Cloud three-dimensional crystals database, as copied in the data set Massive Atomic Diversity", "slab": {"atoms": 32, "thickness_A": 12.8, "surface_cell": {"a": 6.56, "b": 6.58, "gamma": 82.6}}}, "values": {"surface_energy_J_per_m2": 0.43, "work_function_eV": 5.17, "tensile_surface_stress_averaged_over_directions_N_per_m": 0.1, "outer_atoms_move_out_from_slab_middle_A": {"S": 0.19}}, "ground_state": {"method": "r²SCAN", "program": "dft", "energy_above_hull_meV_per_atom": 24, "magnetic_order": "none"}, "run_times": {"this_property": ["The learned potential PET-OMat, first guess at the structure, which DFT may not use (16 atoms): 10 s on 4 vCPUs (AMD EPYC).", "The learned potential PET-OMat, screening and relaxations of candidate slabs, 3 runs (at most 112 atoms): from 56 s (1 face) to 6.7 min (17 faces) on 16 vCPUs (AMD EPYC), summing to 9.5 min.", "r²SCAN relaxation in a fixed cell, 3 runs (32 atoms, 36 k-points, cell with vacuum): from 53 s (7 steps) to 1.8 min (8 steps) on 16 vCPUs (AMD EPYC), summing to 4.0 min.", "r²SCAN single point, 6 runs: from 45 s to 71 s (both of those: 16 atoms, 891 k-points) on 16 vCPUs (AMD EPYC), summing to 5.8 min.", "Together these used 5.1 vCPU-hours.", "These runs were for 3 cuts of its faces together."]}}